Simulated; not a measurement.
{"formula": "Sr3V2O8", "space_group": "R-3m", "property": "point defect", "of": {"defect": "O vacancy", "site": ["O", "6c", 0, 0, 0.3219]}, "method": {"name": "r²SCAN supercell at one k-point, searched from several starting structures in PBEsol, corrected for its size, and set against HSE06's band edges", "program": "VASP 6.6.1, with our DFT code for the band edges and the permittivity, and pydefect 0.10.1 for the correction", "known_error": "Seven anion vacancies' levels were 0.6 eV from measured ones on average; formation energies were 0.5 eV off for Schottky and Frenkel pairs, nearly all in halides, and a like calculation of neutral oxygen vacancies was 0.8 eV off."}, "notes": ["Only the nearest neighbours are listed, so longer bonds may be left out.", "The remaining notes are on the crystal's structure and ground state.", "In our tests on thirteen oxides of pentavalent V, the gap in r²SCAN was from 13% narrower than the measured one to 30% wider, and more often wider."], "caution": "Some of these results are doubtful; see the notes after them.", "values": {"stable_charges": null, "transition_levels": null, "formation_energy_with_fermi_level_at_valence_band_top_eV": null, "formation_energy_with_fermi_level_in_mid_gap_eV": null}, "structure": {"cell": {"a": 5.609, "c": 20.119}, "sites": [["Sr", "3a", 0, 0, 0], ["Sr", "6c", 0, 0, 0.202], ["V", "6c", 0, 0, 0.4061], ["O", "6c", 0, 0, 0.3219], ["O", "18h", 0.1659, 0.8341, 0.5652]], "relaxed_in": "r²SCAN", "starting_structure": "a calculated one from the Open Quantum Materials Database"}, "ground_state": {"method": "r²SCAN", "program": "our DFT code", "energy_above_hull_meV_per_atom": 0, "magnetic_order": "none"}, "notes_on_the_results": {"notes": ["The perfect crystal gains by a distortion that a defect or a carrier set off in another calculation, so it is probably unstable at 0 K, and these numbers are for the undistorted form.", "Charges from +2 to 0 were calculated, in a supercell of 78 atoms whose images lie 9.7 Å apart. There, at one mean-value k-point, away from Γ, VASP relaxed eight defect structures with PBEsol, and then, with r²SCAN, the best at each charge that the defect held. A relaxation stops, often at its first step in the second functional, once it is predicted to gain under 4 meV more in the first or 8 meV in the second, and that gain is counted. One that runs out of steps may have up to 50 meV left. The size correction (after Kumagai and Oba) uses a static permittivity taken as 9 to 76 by axis. In our DFT code's perturbation theory with r²SCAN a polar vibration is too near zero in frequency to fix the permittivity, and that vibration is taken as real and very soft. Of three sites it is on the one that is lowest at a charge of +2, by 0.06 and 0.28 eV in PBEsol. Its other charges were started only there, and on another site its levels may differ. Of the four sites that O has, only three were calculated.", "The band edges are HSE06's, by our DFT code, 5.3 eV apart. Aligned by the mean electrostatic potential, HSE06's valence-band top lies 0.69 eV below r²SCAN's, and its conduction-band bottom 0.54 eV above r²SCAN's, whose gap is 4.06 eV with the supercell's settings. Unless it is said below, a deep level stays put while those edges move, so its depth changes by that edge's shift.", "The defect's levels aren't settled, since the perfect crystal itself may gain by the distortion that the defect sets off.", "What follows is what came out all the same, and none of it is settled. As the Fermi level rises through the gap, the defect's charge goes from +2 to +1, then 0. (+2/+1) lies 3.96 eV above the valence-band top and 1.33 eV below the conduction-band bottom. (+1/0) lies 3.98 eV above the valence-band top and 1.30 eV below the conduction-band bottom.", "At a charge of +2, one O atom nearby moves 2.5 Å, to lie between two empty sites, and then has 1 V at 1.68 Å, while one other O atom moves 2.4 Å towards the site. At a charge of +1, with one unpaired electron and 87% of the atoms' spin on one V, one O atom nearby moves 2.4 Å, to lie between two empty sites, and then has 1 V at 1.68 Å, while one other O atom moves 2.3 Å towards the site. At a charge of 0, its nearest V (at first 1.69 Å away) moves by under 0.05 Å on average.", "Formation energy, not settled: −1.35 eV with the Fermi level in mid-gap (−6.63 eV at the valence-band top and 1.31 eV at the conduction-band bottom), under the conditions of growth that favour the defect most, with a chemical potential, counted from the element at 0 K, of −4.09 eV for O, in equilibrium with solid Sr₃V₂O₇ from the Materials Project. Under the conditions that favour it least, it costs 2.99 eV more. Where the energy is below zero, the defect would form until it had moved the Fermi level.", "At a charge of +1 the defect can capture a hole from the valence-band top, which frees 3.96 eV. Its luminescence isn't settled, since its levels aren't, so these numbers are only for information. The atoms then move, by 3.5 amu^½ Å in mass-weighted distance, and give 1.38 eV to phonons, so the emission peaks at 2.58 eV. Of that relaxation, 0.51 eV is the correction for the cell's size, mostly for the ions' polarisation beyond it. The motion and its forces are only those within the cell. By the forces that set off that motion, the phonons' mean energy is 74 meV, and so the Huang–Rhys factor is 19. That makes the band 0.75 eV wide at half its height in the cold, and 0.79 eV at 300 K. The two states' parabolas cross 1.2 eV up, which is the classical barrier to capture without light. Any error in HSE06's gap passes into these energies.", "No run was made at a negative charge, since the search stops where PBEsol shows no level of the defect's own for more electrons, so such a state isn't ruled out.", "The remaining notes are on the crystal's structure and ground state.", "The crystal's relaxation began in space group C2 with 13 atoms in the primitive cell, and ended within 0.03 Å of the higher symmetry of space group R-3m."]}, "run_times": {"this_property": ["Our DFT code, r²SCAN single point, 2 runs (13 atoms): 10 s (48 k-points) and 21 s (240 k-points) on 4 vCPUs (AMD EPYC).", "Our DFT code, HSE06 single point with band energies (13 atoms, 30 k-points, bands at 4 k-points): 50 s on 16 vCPUs (AMD EPYC).", "Our DFT code, r²SCAN single point with band energies (13 atoms, 100 k-points, bands at 4 k-points): 13 s on 4 vCPUs (AMD EPYC).", "Our DFT code, r²SCAN DFPT Γ-point phonons, permittivity and Born charges with their ground state (13 atoms, 48 k-points, further k-points of its own for the field's response): 27 s on 16 vCPUs (AMD EPYC).", "pydefect, finite-size charge corrections, 10 runs: 2 to 4 s each on 4 vCPUs, summing to 32 s.", "Its runs, timed or not, include those on the perfect crystal, and any on an element, but not those behind its hull of competing phases."]}}